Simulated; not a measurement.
{"formula": "Au2SnS3", "space_group": "Cmc2_1", "property": "large polarons", "method": {"name": "r²SCAN+rVV10, by Fröhlich's model and Feynman's solution of it, from the band masses, the Born charges and the vibrations at Γ, with the response to a field in r²SCAN", "program": "dft", "known_error": "In our tests on six simple semiconductors and halides, the electrons' coupling lay within 20% of the value that follows from measurements in five (listed by Devreese, arXiv:cond-mat/0004497) and was half of it in CuCl (whose measured phonon we took from memory), and holes, edges of d or f bands and compounds of Pb, Bi or Po weren't tested."}, "notes": ["Spin–orbit coupling is left out. Where an edge is made of the levels of Au or Sn, other than s levels, it can change that carrier's mass severalfold, and the other values change with the mass.", "Masses are in electron masses, at the polar phonons' energy from each band edge, and α is the Fröhlich coupling. The model leaves out short-range forces, which can trap a carrier whatever its α.", "Here k is in the reciprocal vectors of the cell that is given.", "The remaining notes are on the crystal's structure and ground state.", "The gap in r²SCAN+rVV10 is typically 20 to 30% too narrow, by our tests."], "caution": "Some of these results are doubtful; see the notes after them.", "values": {"electron_frohlich_coupling": null, "electron_polaron_binding_meV": null, "electron_polaron_mass_m_e": null, "hole_frohlich_coupling": 0.781, "hole_polaron_binding_meV": 18, "hole_polaron_mass_m_e": 0.94, "mean_longitudinal_polar_phonon_meV": 23}, "structure": {"cell": {"a": 11.494, "b": 8.135, "c": 6.391}, "sites": [["Au", "8b", 0.1495, 0.0057, 0], ["Sn", "4a", 0, 0.3532, 0.3381], ["S", "4a", 0, 0.3658, 0.7202], ["S", "8b", 0.1757, 0.2013, 0.2564]], "relaxed_in": "r²SCAN+rVV10", "starting_structure": "a calculated one from the Alexandria database"}, "ground_state": {"method": "r²SCAN+rVV10", "program": "dft", "energy_above_hull_meV_per_atom": 94, "magnetic_order": "none"}, "notes_on_the_results": {"notes": ["ε∞ is 6.61 and ε₀ is 8.42, and 1/ε∞ − 1/ε₀, as a mean over directions, is 0.0330. The longitudinal polar modes that screen most lie between 11 and 46 meV. One mean stands for them only roughly.", "Electrons, at a point near k = (0, 0.17, 0): the conductivity mass is 0.43, and α uses ⟨√m⟩² = 0.45. Summed over the polar modes, α is 0.58, and with a mean phonon of 22 meV the length √(ħ/2mω) is 19.5 Å. The polaron is bound by 13.1 meV, and its mass is 0.48. None of these numbers for the electrons counts as a value, since in r²SCAN+rVV10 another valley at a point near k = (0, 0.7, 0), or a flat stretch of the band, lies within 0.05 eV of their edge, and the model leaves that out.", "Holes, at Γ: the conductivity mass is 0.81, and α uses ⟨√m⟩² = 0.85. Summed over the polar modes, α is 0.78, and with a mean phonon of 23 meV the length √(ħ/2mω) is 14.0 Å. The polaron is bound by 18.1 meV, and its mass is 0.94.", "With so narrow a calculated gap, ε∞ and a light band's mass can be far off, and the polarons' values with them.", "The remaining notes are on the crystal's structure and ground state.", "The crystal's relaxation moved far from the starting structure.", "Learned potentials relaxed some other structures of this formula and put them higher, and DFT didn't calculate them, so one may still be lower."]}, "run_times": {"this_property": ["r²SCAN+rVV10 finite-difference Γ-point phonons with their ground state (12 atoms, 105 k-points): 3.9 min on 16 vCPUs (Intel Xeon).", "r²SCAN DFPT permittivity and Born charges with their ground state (12 atoms, 105 k-points, further k-points of its own for the field's response): 70 s on 16 vCPUs (Intel Xeon).", "r²SCAN+rVV10 single point with band energies, 2 runs (12 atoms, 36 k-points): 20 s (bands at 49 k-points) and 24 s (bands at 98 k-points) on 16 vCPUs (Intel Xeon).", "r²SCAN+rVV10 single point with band energies, 2 runs (12 atoms, 36 k-points, bands at 7 k-points): 21 s each on 4 vCPUs (Intel Xeon).", "Together these used 95 vCPU-minutes."]}}